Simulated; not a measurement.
{"material": "amorphous C₅₂Si₂₄N₁₄O₁₀ at 2.413 g/cm³", "family": "covalent amorphous films", "design": {"base": "C", "second": "N", "second_percent": 14, "third": "O", "third_percent": 10, "fourth": "Si", "fourth_percent": 24, "packing": 81}, "nominal_atomic_percent": {"C": 52.0, "N": 14.0, "O": 10.0, "Si": 24.0}, "method": "One cell of this glass, which learned potentials quenched from the melt and DFT then relaxed. One cell's values scatter about the glass's. Springs hindered gas molecules from forming while it was hot, and O from bonding to C or H. The density is an input. So fast a quench leaves far more dangling bonds than a real film has, and the composition may really crystallise or unmix. VASP then calculated the cells in r²SCAN+rVV10 at one k-point, without spin. A cell counts as relaxed if no force is over 0.15 eV/Å. A learned potential proposes how the ions follow a strain or a field, and directions in which it slides are pinned. That can leave one cell's modulus a fifth too high. The moduli are Voigt's averages, an upper bound. Neighbours are counted within 0.4 Å of the sum of their covalent radii but not across four-membered rings, and their means are over the atoms other than hydrogen. The mean bond length averages each kind of bond's median, and leaves out bonds to hydrogen. The formation energy is from the elements' crystals and molecules, whose runs had their own cutoff and k-meshes, with no correction. The electrons' responses are plain r²SCAN's. The spectrum is of independent electrons on a finer mesh, with the empty bands raised by HSE06's shift. The index is at 633 nm, from ε∞ in a finite field, with that spectrum's dispersion. A defect's absorption can pull a cell's index below √ε∞.", "check_against_measurements": {"summary": "Against measurements on deposited films, at their measured densities, this method's mean error, and its root-mean-square error in a change, were: Young's modulus 15% high and 31% (9 cases, and 4 with no value); index 31% high and 76% (10 cases, and 7 with no value); dielectric constant κ 4% low and 23% (13 cases, and 1 with no value). Over amorphous materials of all sorts, they were 1% high and 2% for 50 bond lengths, and 1% high and 13% for 53 coordination numbers. The index did no better than predicting no change. No formation energy or thermal conductivity was compared.", "properties": {"Young's modulus": {"bar": "missed, with an error in a change of 31%, against a bar of 22% and 143% for predicting no change", "least_change_taken_as_resolved": "37%"}, "dielectric constant κ": {"bar": "missed, with an error in a change of 23%, against a bar of 15% and 40% for predicting no change", "least_change_taken_as_resolved": "27%"}, "mean bond length": {"bar": "missed, with an error in a change of 2.7% among films, against a bar of 2% and 22% for predicting no change", "least_change_taken_as_resolved": "4%"}, "mean coordination number": {"bar": "missed, with an error in a change of 13% (15% among films), against a bar of 10% and 69% for predicting no change", "least_change_taken_as_resolved": "17%"}}, "failed": {"refractive index": "an error in a change of 76%, against a bar of 3.5% and 18% for predicting no change"}}, "atoms_in_the_cell": {"C": 52, "N": 14, "O": 10, "Si": 24}, "density_g_per_cm3": 2.413, "youngs_modulus_gpa": 179.156, "mean_coordination": 3.14, "mean_bond_length_angstrom": 1.644, "formation_energy_ev_per_atom": -0.235, "pressure_gpa": 0.209, "bulk_modulus_gpa": 121.406, "shear_modulus_gpa": 71.431, "failures": [], "structure_from_the_learned_potential": {"cubic_cell_side_angstrom": 10.442, "positions_angstrom": {"C": [[5.002, 7.137, 4.44], [7.844, 5.89, 7.254], [0.589, 1.967, 2.319], [3.546, 7.23, 7.587], [9.492, 1.524, 0.073], [5.7, 8.837, 9.783], [9.221, 5.602, 7.29], [9.131, 4.863, 0.731], [4.886, 6.0, 5.238], [1.888, 6.091, 0.085], [6.256, 0.865, 9.71], [9.945, 5.997, 8.517], [3.807, 1.802, 5.601], [4.905, 4.591, 8.362], [7.248, 9.12, 5.469], [6.636, 2.632, 5.592], [6.878, 9.423, 6.836], [5.497, 3.595, 5.478], [9.922, 4.758, 6.387], [2.856, 6.319, 6.711], [5.833, 10.117, 10.406], [0.936, 6.265, 8.294], [4.168, 3.192, 5.488], [9.32, 0.225, 10.278], [9.239, 9.472, 0.65], [9.238, 8.718, 9.93], [2.585, 9.629, 0.297], [0.885, 4.845, 6.357], [6.845, 0.363, 7.156], [7.071, 4.967, 6.436], [2.418, 1.476, 5.591], [1.615, 2.62, 2.21], [7.679, 3.528, 6.388], [9.098, 3.754, 5.642], [8.684, 6.185, 0.784], [8.849, 3.786, 4.199], [1.459, 2.497, 5.769], [5.888, 4.971, 5.676], [9.087, 4.608, 3.096], [1.53, 5.922, 7.07], [3.587, 5.56, 5.778], [4.851, 0.865, 5.989], [9.127, 3.969, 1.84], [2.032, 5.552, 1.217], [3.067, 7.324, 8.865], [3.185, 4.204, 5.697], [1.882, 6.642, 9.296], [6.842, 1.071, 8.396], [1.834, 3.845, 5.917], [6.162, 1.288, 6.158], [8.286, 9.745, 4.778], [1.719, 9.404, 1.188]], "N": [[10.419, 7.2, 2.821], [0.472, 9.911, 6.545], [9.6, 1.813, 7.677], [3.169, 9.177, 5.409], [8.107, 1.345, 2.772], [0.675, 9.952, 4.067], [7.42, 6.835, 8.255], [4.736, 7.952, 7.254], [9.379, 9.901, 9.058], [5.155, 3.454, 8.563], [1.247, 1.13, 8.798], [3.543, 10.015, 8.3], [2.25, 7.86, 3.194], [9.4, 9.406, 2.015]], "O": [[1.778, 5.042, 3.61], [4.295, 9.362, 2.801], [5.391, 3.336, 0.626], [7.744, 7.099, 3.509], [6.675, 9.379, 2.729], [3.575, 1.835, 9.967], [3.984, 3.85, 2.696], [5.091, 1.313, 2.31], [6.472, 3.465, 2.949], [8.182, 3.65, 9.101]], "Si": [[5.201, 2.945, 2.162], [1.806, 10.166, 5.375], [5.361, 10.193, 1.911], [9.312, 2.138, 1.764], [0.024, 0.194, 7.971], [4.231, 9.631, 6.73], [1.476, 6.441, 2.827], [2.449, 4.175, 2.386], [5.137, 2.316, 9.862], [8.205, 10.093, 3.006], [8.724, 7.022, 9.557], [9.621, 4.397, 9.494], [2.728, 0.602, 9.353], [7.942, 2.518, 7.97], [0.635, 8.855, 2.712], [9.865, 10.408, 5.204], [3.649, 8.342, 3.959], [3.879, 8.782, 9.556], [0.075, 2.334, 9.204], [6.263, 8.168, 8.105], [10.084, 2.153, 5.912], [6.588, 7.989, 4.14], [7.51, 2.605, 3.835], [8.922, 6.431, 2.601]]}}, "structure_relaxed_by_dft": {"cubic_cell_side_angstrom": 10.442, "positions_angstrom": {"C": [[4.984, 7.128, 4.407], [7.853, 5.885, 7.249], [0.592, 2.0, 2.392], [3.572, 7.223, 7.584], [9.559, 1.54, 0.081], [5.729, 8.814, 9.828], [9.233, 5.613, 7.284], [9.112, 4.86, 0.73], [4.898, 5.993, 5.221], [1.895, 6.076, 0.082], [6.255, 0.887, 9.733], [9.964, 5.987, 8.513], [3.815, 1.784, 5.586], [4.998, 4.653, 8.357], [7.221, 9.123, 5.448], [6.638, 2.612, 5.615], [6.921, 9.41, 6.846], [5.504, 3.584, 5.492], [9.927, 4.773, 6.38], [2.887, 6.305, 6.709], [5.837, 10.14, 10.421], [0.952, 6.261, 8.298], [4.169, 3.175, 5.484], [9.387, 0.237, 10.301], [9.236, 9.479, 0.647], [9.228, 8.718, 9.932], [2.562, 9.666, 0.275], [0.887, 4.846, 6.354], [6.845, 0.332, 7.16], [7.082, 4.952, 6.438], [2.418, 1.466, 5.59], [1.684, 2.537, 2.246], [7.683, 3.521, 6.389], [9.089, 3.749, 5.664], [8.689, 6.186, 0.789], [8.875, 3.759, 4.202], [1.467, 2.494, 5.757], [5.901, 4.958, 5.658], [9.068, 4.61, 3.115], [1.545, 5.915, 7.077], [3.602, 5.555, 5.769], [4.853, 0.843, 5.968], [9.121, 3.979, 1.845], [1.987, 5.527, 1.228], [3.093, 7.326, 8.86], [3.191, 4.188, 5.692], [1.903, 6.646, 9.31], [6.829, 1.079, 8.401], [1.837, 3.841, 5.909], [6.169, 1.261, 6.162], [8.258, 9.749, 4.769], [1.7, 9.389, 1.159]], "N": [[10.397, 7.193, 2.871], [0.443, 9.926, 6.526], [9.589, 1.816, 7.674], [3.144, 9.161, 5.395], [8.1, 1.332, 2.742], [0.647, 9.956, 4.058], [7.429, 6.821, 8.289], [4.758, 7.966, 7.235], [9.435, 9.903, 9.074], [5.136, 3.501, 8.588], [1.268, 1.17, 8.752], [3.533, 10.017, 8.282], [2.226, 7.868, 3.144], [9.376, 9.378, 2.015]], "O": [[1.765, 5.031, 3.616], [4.257, 9.388, 2.794], [5.362, 3.368, 0.649], [7.711, 7.078, 3.512], [6.638, 9.38, 2.719], [3.582, 1.834, 9.958], [3.987, 3.885, 2.731], [5.08, 1.336, 2.331], [6.469, 3.463, 2.974], [8.174, 3.656, 9.1]], "Si": [[5.19, 2.968, 2.185], [1.79, 10.165, 5.364], [5.323, 10.215, 1.89], [9.332, 2.158, 1.779], [0.025, 0.211, 7.966], [4.212, 9.623, 6.714], [1.449, 6.426, 2.822], [2.438, 4.135, 2.396], [5.15, 2.339, 9.877], [8.17, 10.084, 2.972], [8.72, 7.014, 9.577], [9.606, 4.398, 9.502], [2.728, 0.61, 9.335], [7.909, 2.523, 7.972], [0.615, 8.836, 2.721], [9.836, 10.433, 5.193], [3.625, 8.339, 3.93], [3.934, 8.781, 9.553], [0.095, 2.355, 9.177], [6.284, 8.164, 8.146], [10.083, 2.178, 5.911], [6.558, 7.995, 4.108], [7.535, 2.596, 3.824], [8.901, 6.428, 2.621]]}}, "run_times": ["melt and quenches on learned NEPs in LAMMPS, and an anneal on PET-MAD-S 1.6, 6 runs (100 atoms): 5,150 to 7,819 s each on 4 vCPUs (AMD EPYC).", "r²SCAN+rVV10 relaxation in VASP, 6 runs (100 atoms): 308 to 884 s each on 16 vCPUs (AMD EPYC, Intel Xeon).", "r²SCAN response to a field in VASP (100 atoms): 1,700 s on 16 vCPUs (AMD EPYC).", "r²SCAN+rVV10 force constants in VASP (100 atoms): 337 s on 16 vCPUs (Intel Xeon).", "r²SCAN+rVV10 elastic constants in VASP, 6 runs (100 atoms): 785 to 1,104 s each on 16 vCPUs (AMD EPYC, Intel Xeon).", "HSE06 levels in VASP, 4 runs (100 atoms): 113 to 360 s each on 16 vCPUs (AMD EPYC, Intel Xeon).", "r²SCAN optical spectrum in VASP, 4 runs (100 atoms): 256 to 750 s each on 16 vCPUs (AMD EPYC, Intel Xeon).", "r²SCAN response to a field in VASP, with no result, 3 runs: 101 to 3,265 s each on 16 vCPUs (AMD EPYC)."]}